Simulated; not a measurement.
{"formula": "Ni2Pd3Pt2", "space_group": "C2/m", "property": "plasma frequency and Fermi velocity", "method": {"name": "r²SCAN", "program": "The DFT code and BoltzTraP2 26.3.1", "known_error": "In our tests on 28 metals, its plasma frequencies missed the measured ones by 13% in the median and were mostly too high, most of all in the magnets Fe and FeSn, at 1.7 and 2.6 times the measured."}, "notes": ["BoltzTraP2 interpolated the bands from 13741 irreducible k-points. The sums over the Fermi surface are at 300 K, without spin–orbit coupling. The plasma frequency is Drude's, unscreened. All electrons are taken to have one mean free path λ, which isn't calculated. Correlations that make electrons heavier are left out.", "These are the figures of the magnetic order that is given, and can change much with that order.", "The remaining notes are on the crystal's structure and ground state.", "r²SCAN can give a metal moments that are too large, or that the real one lacks, and can choose the wrong order."], "structure": {"cell": {"a": 8.45, "b": 3.861, "c": 6.127, "beta": 100.1}, "sites": [["Ni", "4i", 0.2849, 0, 0.8548], ["Pd", "2a", 0, 0, 0], ["Pd", "4i", 0.143, 0, 0.433], ["Pt", "4i", 0.4202, 0, 0.2684]], "relaxed_in": "r²SCAN", "starting_structure": "a calculated one from the Alexandria database"}, "values": {"plasma_frequency_eV": 4.46, "rms_fermi_velocity_1e5_m_per_s": 3.58, "resistivity_times_mean_free_path_1e-16_ohm_m2": 11.3, "lowest_plasma_frequency_eV": 4.32, "highest_plasma_frequency_eV": 4.54, "resistivity_times_mean_free_path_along_best_axis_1e-16_ohm_m2": 10.2, "resistivity_times_mean_free_path_along_worst_axis_1e-16_ohm_m2": 13.3, "spin_polarisation_of_current_percent": 32}, "ground_state": {"method": "r²SCAN", "program": "dft", "energy_above_hull_meV_per_atom": 35, "magnetic_order": "ferromagnetic"}, "notes_on_the_results": {"notes": ["The plasma frequency is 4.54 eV at 13° from a, 4.51 along b and 4.32 at 13° from the normal to the ab plane, with a root mean square of 4.46.", "The resistivity times λ is 10.2 × 10⁻¹⁶ Ω m² along b, 10.8 at 6° from [10−1] and 13.3 at 25° from [101], with a harmonic mean of 11.3.", "The mean plasma frequency is 3.62 eV for the majority spin and 2.61 eV for the minority spin, which add in squares. In these sums the two spins have 0.24 and 0.60 states per eV and atom, with root-mean-square velocities of 5.44 and 2.48 × 10⁵ m/s. With one relaxation time, the current's spin polarisation is 32%, in favour of the majority spin."]}, "run_times": {"this_property": ["r²SCAN single point with band energies, 47 runs (7 atoms, 972 k-points, spin-polarised): from 21 s to 44 s (both of those: bands at 489 k-points) on 16 vCPUs, summing to 25 min.", "BoltzTraP2, band interpolation and Boltzmann transport, 3 runs (7 atoms): from 18 s (13 bands, 218 irreducible k-points) to 29 s (14 bands, 1,640 irreducible k-points) on 4 vCPUs (AMD EPYC), summing to 73 s.", "BoltzTraP2, band interpolation and Boltzmann transport, 2 runs (7 atoms, 14 bands): 98 s (4,888 irreducible k-points) and 11 min (13,741 irreducible k-points) on 32 vCPUs (AMD EPYC).", "Together these used 13 vCPU-hours."]}}